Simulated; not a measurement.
{"formula": "Sc2Ir3Ga", "space_group": "P6_3/mmc", "property": "Mössbauer parameters", "of": {"nucleus": "193Ir"}, "method": {"name": "r²SCAN", "program": "dft", "known_error": "These runs use's own PAW data, which differ from the ground state's."}, "notes": ["Spin–orbit coupling is left out, which can move the gradients at and beside Ir. In our tests it moved some heavy elements' by next to nothing, and Bi's in Bi₂Se₃ by over half."], "caution": "The crystal's structure or ground state is in some doubt; see the notes after the results.", "values": {"sites": {"Ir": {"isomer_shift_mm_per_s": 0.66, "quadrupole_splitting_mm_per_s": -4.85, "Vzz_1e21_V_per_m2": -28.8, "asymmetry": 0.77, "Vzz_axis": "at right angles to c"}}}, "structure": {"cell": {"a": 5.406, "c": 7.76}, "sites": [["Sc", "4f", "1/3", "2/3", 0.0604], ["Ir", "6h", 0.8286, 0.6572, 0.25], ["Ga", "2a", 0, 0, 0]], "relaxed_in": "r²SCAN", "starting_structure": "a calculated one from the Open Quantum Materials Database"}, "ground_state": {"method": "r²SCAN", "program": "dft", "energy_above_hull_meV_per_atom": 48, "magnetic_order": "none"}, "notes_on_the_results": {"notes": ["The parameters are for atoms at rest. Velocities are for the γ ray of 73 keV. The splitting has the sign of eQVzz, for the ground level's tabulated quadrupole moment Q of +751 mb (Stone, IAEA, INDC(NDS)-0833, 2021).", "By Löwdin's projections in the DFT code, Ir's d orbitals hold 8.08 electrons, and dxy + dx²−y² − (dxz + dyz)/2 − dz² is +0.19, with z along the axis of Vzz. These counts move charge from anions to cations, so they compare only between sites with like neighbours, and to about 0.03 electron. A positive imbalance makes Vzz more positive, but uneven p orbitals, which aren't counted, often outweigh it.", "The isomer shift is against Ir metal, from the density at the nucleus by a straight line that is fitted to the measured shifts of 7 sites. So few sites make the known error itself unsure, and five of them are complex ions, which we calculated in salts of our own choice.", "The remaining notes are on the crystal's structure and ground state.", "Another structure of this formula, one built by analogy with a form of Sc₂Rh₃Ga, in space group P-3m1, lies 36 meV per atom below the crystal."]}, "run_times": {"this_property": ["r²SCAN single point with electric field gradients (12 atoms, 1,152 k-points): 92 s on 4 vCPUs (Intel Xeon).", "r²SCAN single point with electric field gradients on a coarser k-mesh as a check (12 atoms, 567 k-points): 55 s on 4 vCPUs (Intel Xeon).", "r²SCAN single point (12 atoms, 567 k-points): 40 s on 4 vCPUs (Intel Xeon).", "Together these used 12 vCPU-minutes."]}}